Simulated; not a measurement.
{"formula": "ScIr3", "space_group": "I4/mmm", "property": "band gap", "method": {"name": "HSE06, without phonons or spin–orbit coupling", "program": "dft", "known_error": "In our tests HSE06 closed several narrow gaps, of up to 0.3 eV, and an optical one of 0.75 eV. A zero can also be false where the real crystal has a lower symmetry."}, "caution": "The crystal's structure or ground state is in some doubt; see the notes after the results.", "structure": {"cell": {"a": 3.908, "c": 15.793}, "sites": [["Sc", "4e", 0, 0, 0.1195], ["Ir", "4c", 0, 0.5, 0], ["Ir", "4d", 0, 0.5, 0.25], ["Ir", "4e", 0, 0, 0.3726]], "relaxed_in": "r²SCAN", "starting_structure": "a calculated one from the Alexandria database"}, "values": {"band_gap_eV": 0.0, "band_gap_with_spin_orbit_eV": null}, "ground_state": {"method": "r²SCAN", "program": "dft", "energy_above_hull_meV_per_atom": 32, "band_gap_eV": 0.0, "band_gap_with_spin_orbit_eV": 0.0, "magnetic_order": "none"}, "notes_on_the_results": {"notes": ["HSE06 with spin–orbit coupling wasn't run, since so plain a metal would have no gap with it either.", "The remaining notes are on the crystal's structure and ground state.", "Another structure of this formula, one from the Materials Project in space group Pm-3m, lies 25 meV per atom below the crystal."]}, "run_times": {"this_property": ["HSE06 single point with band energies (8 atoms, 147 k-points, bands at 9 k-points): 27 s on 16 vCPUs (Intel Xeon)."]}}